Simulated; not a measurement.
{"formula": "Sc3Rh7P4", "space_group": "C2/m", "property": "Bader charges", "method": {"name": "r²SCAN, with Bader's analysis of the density", "program": "our DFT code", "known_error": "In our tests on over 100 crystals, our DFT code's and VASP's mean charges of an element differed by 0.01 e in the median, and by about 0.3 e at most, in perchlorates, where our DFT code's match a calculation with all the electrons."}, "notes": ["Sites are numbered by element in the order of the structure's list, and are given only where an element's atoms differ by 0.05 e or more.", "A Bader charge is not an oxidation state: in a salt it's usually smaller, and in an alloy it also counts how the atoms share the space.", "Our own script averages the atoms' charges, and gives any maximum of the density on a bond between two like atoms of a non-metal or metalloid to those atoms.", "Electrons between the atoms, as in an electride, count as an atom's unless the density has a maximum there."], "structure": {"cell": {"a": 14.49, "b": 3.843, "c": 8.852, "beta": 123.73}, "sites": [["Sc", "2a", 0, 0, 0], ["Sc", "4i", 0.3318, 0, 0.3358], ["Rh", "2c", 0, 0, 0.5], ["Rh", "4i", 0.1683, 0, 0.4212], ["Rh", "4i", 0.3002, 0, 0.9511], ["Rh", "4i", 0.4931, 0, 0.7289], ["P", "4i", 0.1092, 0, 0.8281], ["P", "4i", 0.3312, 0, 0.7271]], "relaxed_in": "r²SCAN", "starting_structure": "a calculated one from the Alexandria database"}, "values": {"mean_charges_e": {"Sc": 1.66, "Rh": -0.46, "P": -0.44}, "charges_of_unlike_sites_e": {"Rh1": -0.55, "Rh2": -0.44, "Rh3": -0.42, "Rh4": -0.48, "P1": -0.5, "P2": -0.38}, "mean_basin_volumes_Å3": {"Sc": 10.2, "Rh": 16.5, "P": 14.7}}, "ground_state": {"method": "r²SCAN", "program": "our DFT code", "energy_above_hull_meV_per_atom": 0, "magnetic_order": "none"}, "run_times": {"this_property": ["Our DFT code, r²SCAN single point with Bader charges (14 atoms, 432 k-points): 23 s on 16 vCPUs (AMD EPYC)."]}}